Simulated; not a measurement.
{"formula": "FeNi2Pt", "space_group": "P4/mmm", "property": "Bader charges", "method": {"name": "r²SCAN, with Bader's analysis of the density", "program": "our DFT code", "known_error": "In our tests on over 100 crystals, our DFT code's and VASP's mean charges of an element differed by 0.01 e in the median, and by about 0.3 e at most, in perchlorates, where our DFT code's match a calculation with all the electrons."}, "notes": ["A Bader charge is not an oxidation state: in a salt it's usually smaller, and in an alloy it also counts how the atoms share the space.", "Our own script averages the atoms' charges, and gives any maximum of the density on a bond between two like atoms of a non-metal or metalloid to those atoms.", "Electrons between the atoms, as in an electride, count as an atom's unless the density has a maximum there.", "The values leave out spin–orbit coupling.", "The remaining notes are on the crystal's structure and ground state.", "r²SCAN can give a metal moments that are too large, or that the real one lacks, and can choose the wrong order."], "values": {"mean_charges_e": {"Fe": 0.75, "Ni": 0.08, "Pt": -0.91}, "mean_basin_volumes_Å3": {"Fe": 9.9, "Ni": 10.8, "Pt": 17.5}}, "structure": {"cell": {"a": 3.66, "c": 3.66}, "sites": [["Fe", "1a", 0, 0, 0], ["Ni", "2e", 0, 0.5, 0.5], ["Pt", "1c", 0.5, 0.5, 0]], "relaxed_in": "r²SCAN", "starting_structure": "a calculated one from the Alexandria database"}, "ground_state": {"method": "r²SCAN", "program": "our DFT code", "energy_above_hull_meV_per_atom": 0, "magnetic_order": "ferromagnetic"}, "run_times": {"this_property": ["Our DFT code, r²SCAN single point with Bader charges (4 atoms, 4,312 k-points, spin-polarised): 94 s on 4 vCPUs (AMD EPYC)."]}}